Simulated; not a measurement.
{"series": "A metal's adatom takes a ligand from the terrace and desorbs (the metal and its face: W on W(110); the element that it takes: O; the atoms of that element that it already has: 1; its other ligands, which are O atoms: 0)", "what_changes": "the atoms of that element on the cell's terrace", "about": "These values are gathered from the members' own records, and the series may have further members that aren't given here. A pair of members is compared in the methods that have both. The methods disagree on it if two put it in opposite orders, each by more than any stated margin, and it's otherwise too close to tell if one is within that margin. Signs are counted likewise. A percentage is null where the mean size is within the margin. Agreement between methods doesn't show that they're right.", "quantities": [{"quantity": "the barrier to the ligand's uptake, from the lowest earlier minimum, in eV", "methods_and_checks": ["Plane-wave PAW DFT on slabs in the DFT code, with no zero-point terms. A learned potential proposed the structures, r²SCAN+rVV10 converged them, and any other method is a single point on those. This sort of step hasn't been checked against measurements. In a related check of 14 measured bonds of H, O, Cl and I atoms to metals, r²SCAN+rVV10 overbound by a mean 12% (28% in the four with a halogen), where RPBE erred by 5%. RPBE has no dispersion term, so can put a state that dispersion binds, as it does a large adsorbed molecule, far too high. The methods' agreement is therefore also counted without it. Each member's path starts from just one arrangement. So a difference of several tenths of an eV, or as much as a barrier itself, may only reflect the side from which the ligand comes, or a missed path."], "members": [{"member": "1", "note": "Its own record lists a doubt. It counts from a form of the surface 0.28 eV below the prepared one. Its path ends 0.61 eV above the lowest adsorbed product found.", "r²SCAN+rVV10": 0.7, "rev-vdW-DF2": 0.74, "RPBE": 0.88}, {"member": "4", "note": "Its own record lists a doubt. It counts from a form of the surface 0.30 eV below the prepared one. The barrier counts from before a move of 3.0 Å to the path's start, whose own saddle wasn't located. Its path ends 0.71 eV above the lowest adsorbed product found. ", "r²SCAN+rVV10": 0.82, "rev-vdW-DF2": 0.79, "RPBE": 0.92}, {"member": "9", "note": "Its own record lists a doubt. It counts from a form of the surface 0.22 eV below the prepared one. Its path ends 0.53 eV above the lowest adsorbed product found.", "r²SCAN+rVV10": 0.67, "rev-vdW-DF2": 0.65, "RPBE": 0.79}], "agreement": {"margin": 0.03, "all methods but RPBE": {"on_each_member's_sign": {"agree": 3, "disagree": 0}, "on_each_pair's_order": {"agree": 2, "disagree": 0, "too_close_to_tell": 1}}, "all methods": {"on_each_member's_sign": {"agree": 3, "disagree": 0}, "on_each_pair's_order": {"agree": 2, "disagree": 0, "too_close_to_tell": 1}}, "rev-vdW-DF2 against r²SCAN+rVV10": {"on_each_member's_sign": {"agree": 3, "disagree": 0}, "on_each_pair's_order": {"agree": 2, "disagree": 0, "too_close_to_tell": 1}, "mean_difference": -0.00333, "mean_absolute_difference_as_percent_of_the_mean_size": 4.1, "mean_absolute_difference_in_changes_between_members_as_percent_of_their_mean_size": 46.7}, "RPBE against r²SCAN+rVV10": {"on_each_member's_sign": {"agree": 3, "disagree": 0}, "on_each_pair's_order": {"agree": 2, "disagree": 0, "too_close_to_tell": 1}, "mean_difference": 0.133, "mean_absolute_difference_as_percent_of_the_mean_size": 18.3, "mean_absolute_difference_in_changes_between_members_as_percent_of_their_mean_size": 53.3}}}, {"quantity": "the reaction energy of the ligand's uptake, to the lowest adsorbed product found, in eV", "methods_and_checks": ["Plane-wave PAW DFT on slabs in the DFT code, with no zero-point terms. A learned potential proposed the structures, r²SCAN+rVV10 converged them, and any other method is a single point on those. This sort of step hasn't been checked against measurements. In a related check of 14 measured bonds of H, O, Cl and I atoms to metals, r²SCAN+rVV10 overbound by a mean 12% (28% in the four with a halogen), where RPBE erred by 5%. RPBE has no dispersion term, so can put a state that dispersion binds, as it does a large adsorbed molecule, far too high. The methods' agreement is therefore also counted without it."], "members": [{"member": "1", "note": "Its own record lists a doubt. It counts from a form of the surface 0.28 eV below the prepared one.", "r²SCAN+rVV10": -0.16, "rev-vdW-DF2": -0.18, "RPBE": -0.31}, {"member": "4", "note": "Its own record lists a doubt. It counts from a form of the surface 0.30 eV below the prepared one.", "r²SCAN+rVV10": -0.19, "rev-vdW-DF2": -0.24, "RPBE": -0.38}, {"member": "9", "note": "Its own record lists a doubt. It counts from a form of the surface 0.22 eV below the prepared one.", "r²SCAN+rVV10": -0.2, "rev-vdW-DF2": -0.17, "RPBE": -0.28}], "agreement": {"margin": 0.03, "all methods but RPBE": {"on_each_member's_sign": {"agree": 3, "disagree": 0}, "on_each_pair's_order": {"agree": 0, "disagree": 0, "too_close_to_tell": 3}}, "all methods": {"on_each_member's_sign": {"agree": 3, "disagree": 0}, "on_each_pair's_order": {"agree": 0, "disagree": 0, "too_close_to_tell": 3}}, "rev-vdW-DF2 against r²SCAN+rVV10": {"on_each_member's_sign": {"agree": 3, "disagree": 0}, "on_each_pair's_order": {"agree": 0, "disagree": 0, "too_close_to_tell": 3}, "mean_difference": -0.0133, "mean_absolute_difference_as_percent_of_the_mean_size": 18.2, "mean_absolute_difference_in_changes_between_members_as_percent_of_their_mean_size": null}, "RPBE against r²SCAN+rVV10": {"on_each_member's_sign": {"agree": 3, "disagree": 0}, "on_each_pair's_order": {"agree": 0, "disagree": 0, "too_close_to_tell": 3}, "mean_difference": -0.14, "mean_absolute_difference_as_percent_of_the_mean_size": 76.4, "mean_absolute_difference_in_changes_between_members_as_percent_of_their_mean_size": null}}}, {"quantity": "the desorption energy of the lowest adsorbed product found, in eV", "methods_and_checks": ["Plane-wave PAW DFT on slabs in the DFT code, with no zero-point terms. A learned potential proposed the structures, r²SCAN+rVV10 converged them, and any other method is a single point on those. This sort of step hasn't been checked against measurements. In a related check of 14 measured bonds of H, O, Cl and I atoms to metals, r²SCAN+rVV10 overbound by a mean 12% (28% in the four with a halogen), where RPBE erred by 5%. RPBE has no dispersion term, so can put a state that dispersion binds, as it does a large adsorbed molecule, far too high. The methods' agreement is therefore also counted without it."], "members": [{"member": "1", "note": "Its own record lists a doubt.", "r²SCAN+rVV10": 6.88, "rev-vdW-DF2": 6.39, "RPBE": 5.29}, {"member": "4", "note": "Its own record lists a doubt.", "r²SCAN+rVV10": 6.89, "rev-vdW-DF2": 6.43, "RPBE": 5.3}, {"member": "9", "note": "Its own record lists a doubt.", "r²SCAN+rVV10": 5.7, "rev-vdW-DF2": 5.19, "RPBE": 4.03}], "agreement": {"margin": 0.03, "all methods but RPBE": {"on_each_member's_sign": {"agree": 3, "disagree": 0}, "on_each_pair's_order": {"agree": 2, "disagree": 0, "too_close_to_tell": 1}}, "all methods": {"on_each_member's_sign": {"agree": 3, "disagree": 0}, "on_each_pair's_order": {"agree": 2, "disagree": 0, "too_close_to_tell": 1}}, "rev-vdW-DF2 against r²SCAN+rVV10": {"on_each_member's_sign": {"agree": 3, "disagree": 0}, "on_each_pair's_order": {"agree": 2, "disagree": 0, "too_close_to_tell": 1}, "mean_difference": -0.487, "mean_absolute_difference_as_percent_of_the_mean_size": 7.5, "mean_absolute_difference_in_changes_between_members_as_percent_of_their_mean_size": 4.2}, "RPBE against r²SCAN+rVV10": {"on_each_member's_sign": {"agree": 3, "disagree": 0}, "on_each_pair's_order": {"agree": 2, "disagree": 0, "too_close_to_tell": 1}, "mean_difference": -1.62, "mean_absolute_difference_as_percent_of_the_mean_size": 24.9, "mean_absolute_difference_in_changes_between_members_as_percent_of_their_mean_size": 6.7}}}, {"quantity": "the reaction energy, to the product in the gas, in eV", "methods_and_checks": ["Plane-wave PAW DFT on slabs in the DFT code, with no zero-point terms. A learned potential proposed the structures, r²SCAN+rVV10 converged them, and any other method is a single point on those. This sort of step hasn't been checked against measurements. In a related check of 14 measured bonds of H, O, Cl and I atoms to metals, r²SCAN+rVV10 overbound by a mean 12% (28% in the four with a halogen), where RPBE erred by 5%. RPBE has no dispersion term, so can put a state that dispersion binds, as it does a large adsorbed molecule, far too high. The methods' agreement is therefore also counted without it."], "members": [{"member": "1", "note": "Its own record lists a doubt. It counts from a form of the surface 0.28 eV below the prepared one.", "r²SCAN+rVV10": 6.72, "rev-vdW-DF2": 6.21, "RPBE": 4.98}, {"member": "4", "note": "Its own record lists a doubt. It counts from a form of the surface 0.30 eV below the prepared one.", "r²SCAN+rVV10": 6.7, "rev-vdW-DF2": 6.19, "RPBE": 4.92}, {"member": "9", "note": "Its own record lists a doubt. It counts from a form of the surface 0.22 eV below the prepared one.", "r²SCAN+rVV10": 5.51, "rev-vdW-DF2": 5.02, "RPBE": 3.75}], "agreement": {"margin": 0.03, "all methods but RPBE": {"on_each_member's_sign": {"agree": 3, "disagree": 0}, "on_each_pair's_order": {"agree": 2, "disagree": 0, "too_close_to_tell": 1}}, "all methods": {"on_each_member's_sign": {"agree": 3, "disagree": 0}, "on_each_pair's_order": {"agree": 2, "disagree": 0, "too_close_to_tell": 1}}, "rev-vdW-DF2 against r²SCAN+rVV10": {"on_each_member's_sign": {"agree": 3, "disagree": 0}, "on_each_pair's_order": {"agree": 2, "disagree": 0, "too_close_to_tell": 1}, "mean_difference": -0.503, "mean_absolute_difference_as_percent_of_the_mean_size": 8.0, "mean_absolute_difference_in_changes_between_members_as_percent_of_their_mean_size": 1.7}, "RPBE against r²SCAN+rVV10": {"on_each_member's_sign": {"agree": 3, "disagree": 0}, "on_each_pair's_order": {"agree": 2, "disagree": 0, "too_close_to_tell": 1}, "mean_difference": -1.76, "mean_absolute_difference_as_percent_of_the_mean_size": 27.9, "mean_absolute_difference_in_changes_between_members_as_percent_of_their_mean_size": 3.3}}}]}